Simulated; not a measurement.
{"subject": "Segregation of S in place of Ni to the Σ5 (310)[001] symmetric tilt boundary of NiAl (CsCl type)", "series": ["Guests in place of Ni at the Σ5 (310)[001] symmetric tilt boundary of NiAl (CsCl type), in which the guest changes", "S in place of Ni at the grain boundaries of NiAl (CsCl type), in which the boundary changes"], "method": "Plane-wave PAW r²SCAN, at a cutoff of 480 eV, with no spin–orbit coupling, zero-point energy or entropy. The periodic cell has 168 sites and one guest for every 0.78 nm² of the boundary, 8.6 Å from its images. Its size is fixed, and its second boundary, whose atoms are held, is 13.1 Å away. The learned potential PET-MAD proposed forms at the boundary from 33 starts. r²SCAN relaxed 4 of those forms, mostly the likeliest to be lowest. The perfect crystal, in a cell of 128 sites, was searched likewise. Throughout, the perfect crystal included, the guest replaces one Ni atom. It may prefer another sort of site, which isn't compared here. A guest beside a vacancy wasn't tried, and a large one may lie lower there. Relaxations ran to 0.015 eV/Å, looser than the program's default, on 5 k-points with a Gaussian smearing of 0.25 eV. Each energy is a single point on 28 k-points, at a smearing of 0.15 eV, with a search for lower electronic states, extrapolated to no smearing. In those the program solves a few k-points and interpolates to the rest, which isn't its default, and the search's trials take a coarser mesh. The other cells' meshes are about as dense. The other methods are such single points on r²SCAN's lowest structures, scaled to their own volume of NiAl: PBEsol (360 eV, lengths × 0.9993) and RPBE (360 eV, lengths × 1.0186). Neighbours are an element's atoms up to 1.25 times as far as its nearest. A Bader charge is left out where the program warned that the basins are ill-defined. A segregation energy is a form's energy less that of the guest's lowest form in the perfect crystal, so a negative one means that the boundary binds it. Whether the guest would dissolve or precipitate isn't tested.", "known_errors": "In our tests on 6 cases in conducting compounds, twice the area moved the lowest segregation energy by 0.03 eV on average (3% of the mean size, and at most 0.05 eV), and the change in the work of separation by 0.02 eV on average (2% of the mean size, and at most 0.03 eV). Harder searches on other potentials found a form over 0.05 eV lower, in the bulk or at the boundary, in 1 of 20 random cases, and on the faces in 1 of 20. The wider cells were of NiAl, RuAl and TiN, the searches were in those, ZrN and TaN, and neither had a silicide or an antisite.", "lab_check": "Too few measurements could be compared to pass or fail our segregation energies in conducting compounds. Against the only one, a loosely measured free energy in NiAl, r²SCAN bound the guest too strongly, by 438% of the measured size.", "clean_boundary": {"method": "r²SCAN", "crystal": "CsCl type", "sigma": 5, "disorientation_deg": 36.87, "energy_J_m2": 1.22, "excess_volume_A": 0.39, "work_of_separation_J_m2": 3.52, "roomiest_hole_radius_A": 2.18, "roomiest_hole_radius_in_the_bulk_A": 1.6, "repeat_in_coincidence_cells": 1, "found_by": "A search of 664 trials on interatomic potentials, ranked by the learned PET-MAD, varied the grains' slide, the boundary's number of atoms and its repeat, at the crystal's composition. r²SCAN relaxed the lowest candidates, and this is the lowest of those that ended soundly, or the simplest that ties with it."}, "in_the_perfect_crystal": [{"form": "in place of Ni", "r²SCAN": {"site_without_the_guest": {"neighbours": "8 Al at a mean 2.48 Å and 6 Ni at a mean 2.86 Å", "Voronoi_volume_A3": 11.7}, "guest_to_neighbours_A": {"Al": [2.55, 2.55, 2.55, 2.55, 2.55, 2.55, 2.55, 2.55], "Ni": [2.95, 2.95, 2.95, 2.95, 2.95, 2.95]}, "guest_Voronoi_volume_A3": 12.8, "largest_move_of_the_host_A": 0.09, "guest_Bader_charge_e": -1.79}}], "at_the_boundary": [{"form": "off its site, on the plane, with one Ni site left empty 1.9 Å away", "such_places_per_nm2": 7.71, "r²SCAN": {"site_without_the_guest": {"neighbours": "5 Ni at a mean 2.71 Å and 6 Al at a mean 2.48 Å", "Voronoi_volume_A3": 12.6}, "guest_off_that_site_A": 1.89, "guest_to_neighbours_A": {"Ni": [2.15, 2.23, 2.31, 2.37, 2.55], "Al": [2.31, 2.39, 2.85]}, "guest_Voronoi_volume_A3": 12.4, "largest_move_of_the_host_A": 0.33, "segregation_energy_eV": -1.99}}, {"form": "off its site, on the plane, with one Ni site (the roomiest) left empty 2.3 Å away", "such_places_per_nm2": 3.86, "r²SCAN": {"site_without_the_guest": {"neighbours": "8 Al at a mean 2.55 Å and 6 Ni at a mean 3.01 Å", "Voronoi_volume_A3": 13.4}, "guest_off_that_site_A": 2.32, "guest_to_neighbours_A": {"Ni": [2.23, 2.23, 2.25, 2.25, 2.39], "Al": [2.32, 2.32]}, "guest_Voronoi_volume_A3": 12.3, "largest_move_of_the_host_A": 0.31, "segregation_energy_eV": -1.78}}, {"form": "off its site, 2.7 Å from the plane, with one Ni site (the tightest) left empty 2.0 Å away", "such_places_per_nm2": 7.71, "r²SCAN": {"site_without_the_guest": {"neighbours": "8 Al at a mean 2.47 Å and 6 Ni at a mean 2.89 Å", "Voronoi_volume_A3": 11.7}, "guest_off_that_site_A": 2.0, "guest_to_neighbours_A": {"Ni": [2.2, 2.22, 2.25], "Al": [2.32, 2.34, 2.58]}, "guest_Voronoi_volume_A3": 13.3, "largest_move_of_the_host_A": 1.46, "guest_Bader_charge_e": -1.37, "segregation_energy_eV": -0.97}}, {"form": "in place of Ni, 1.4 Å from the plane", "such_places_per_nm2": 7.71, "r²SCAN": {"site_without_the_guest": {"neighbours": "8 Al at a mean 2.51 Å and 5 Ni at a mean 2.86 Å", "Voronoi_volume_A3": 12.3}, "guest_off_that_site_A": 0.99, "guest_to_neighbours_A": {"Al": [2.23, 2.31, 2.4], "Ni": [2.28, 2.63]}, "guest_Voronoi_volume_A3": 14.1, "largest_move_of_the_host_A": 0.53, "segregation_energy_eV": -0.93}}], "lowest_form": {"segregation_energy_eV": {"r²SCAN": -1.99, "PBEsol": -1.69, "RPBE": -1.54}, "agreement": "The methods agree on the sign. In r²SCAN, PBEsol and RPBE the boundary binds the guest. They span 0.45 eV, or 23% of the largest."}, "cohesion": {"method": "The cell is parted at the weakest cut that was found for the clean boundary (others may be as weak) by 13 Å of vacuum, with a dipole correction, and relaxed. The change in the work of separation is the guest's energy on the faces less that in its lowest form at the boundary (Rice and Wang's measure), so a positive one strengthens it and a negative one embrittles it. This is ideal brittle parting, with no plasticity, and it matters only as far as the guest gathers there. r²SCAN relaxed 3 of the potential's forms on the faces.", "lab_check": "Too few measurements could be compared to pass or fail our changes to cohesion in conducting compounds. r²SCAN had the right sign for 0 of 2 guests that mechanical tests find to strengthen NiAl's boundaries, or for 2 of 2 with the guest left where the cut finds it. No other compound was checked.", "doubts": ["Some of these results are doubtful; see the notes after them."], "with_the_guest_in_its_lowest_form_on_or_just_under_either_face": {"form": "in place of Ni, 0.6 Å beyond the outermost plane of a face that ends in Ni", "r²SCAN": {"site_without_the_guest": {"neighbours": "4 Al at a mean 2.38 Å and 3 Ni at a mean 2.83 Å"}, "guest_off_that_site_A": 1.28, "guest_to_neighbours_A": {"Ni": [2.15], "Al": [2.35, 2.38]}, "largest_move_of_the_host_A": 0.29, "guest_Bader_charge_e": -1.31, "change_in_work_function_eV": 0.23, "segregation_energy_eV": -4.67}, "change_in_work_of_separation_eV_per_guest": {"r²SCAN": -2.68, "PBEsol": -2.5, "RPBE": -2.54}, "at_this_coverage": {"r²SCAN": {"J_m2": -0.55, "percent_of_the_clean_work": -15.7}}, "agreement": "The methods agree on the sign. In r²SCAN, PBEsol and RPBE it lowers the work of separation of the boundary. They span 0.18 eV, or 7% of the largest."}, "with_the_guest_left_where_that_cut_finds_it": "the same form", "notes_on_the_results": {"doubts": ["In r²SCAN, on the faces, the cell without the guest is magnetic, which may be an artefact."]}}, "structure": {"about": "The lowest form at the boundary, relaxed in r²SCAN, in Å, from the guest outwards. The boundary is normal to z.", "cell": [[8.591, 0.0, 0.0], [0.0, 9.056, 0.0], [0.0, 0.0, 26.144]], "atoms": "S 0.00 0.00 0.00; Ni -1.30 1.11 1.31; Ni 1.70 0.89 -1.13; Ni 1.65 0.95 1.31; Al 0.22 -1.03 -2.06; Ni -1.21 -2.03 0.03; Al 0.20 -0.96 2.18; Ni 1.65 -1.94 0.09; Al 0.18 2.85 0.11; Al 0.18 1.74 -2.82; Al -2.68 -0.95 -1.82; Al -2.68 -0.90 1.98; Al 0.20 1.83 3.06; Al 3.10 -0.99 -1.85; Al 3.09 -0.92 2.00; Al -2.68 2.74 0.08; Al 0.23 -3.65 -1.20; Al 0.21 -3.61 1.38; Ni -1.25 -0.08 -3.73; Ni 1.66 -0.04 -3.70; Ni -1.27 -0.01 3.87; Al 3.05 2.72 0.10; Al -2.61 1.72 -2.74; Ni -1.25 -2.74 -2.90; Ni 1.65 -0.01 3.87; Ni -1.22 3.58 -1.95; Ni -1.25 -2.70 3.08; Ni 1.61 3.50 -1.91; Ni -1.24 3.59 2.13; Ni 1.67 -2.77 -2.93; Ni -4.15 0.88 -1.08; Ni -4.10 0.96 1.28; Ni 1.65 -2.69 3.09; Ni 1.63 3.58 2.11; Al -2.70 1.83 3.06; Ni -4.07 -1.86 0.08; Al 3.09 1.77 -2.85; Al 3.07 1.82 3.03; Al -2.68 -3.65 -1.19; Al -2.68 -3.60 1.37; Al 3.07 -3.60 1.37; Al 3.08 -3.67 -1.19; Al 0.21 -1.86 -4.70; Al 0.19 -1.80 4.87; Ni -1.24 2.64 -4.62; Ni -4.07 -0.05 -3.68; Ni 1.63 2.65 -4.64; Al 0.21 0.84 -5.53; Ni -4.10 -0.02 3.88; Ni -4.06 3.50 -1.91; Ni -1.24 2.71 4.85; Al -2.67 -1.85 -4.68; Ni -4.10 -2.75 -2.92; Al 0.20 0.88 5.71; Ni 1.64 2.71 4.85; Ni -4.10 -2.68 3.09; Al -2.67 -1.80 4.86; Ni -4.11 3.60 2.11; Al 0.21 4.47 -3.78; Al 3.08 -1.84 -4.68; Al 0.20 4.53 3.97; Al 3.06 -1.80 4.86; Al -2.66 0.84 -5.53; Al -2.67 0.88 5.72; Al 3.08 0.85 -5.53; Al -2.66 4.47 -3.77; Al 3.06 0.88 5.72; Al -2.67 4.52 3.97; Al 3.08 4.45 -3.77; Ni -1.23 -0.94 -6.47; Ni -4.06 2.64 -4.63; Ni 1.64 -0.94 -6.47; Al 3.06 4.52 3.96; Ni -1.23 -3.65 -5.60; Ni -1.24 -0.91 6.66; Ni 1.65 -3.66 -5.60; Ni 1.63 -0.91 6.66; Ni -4.11 2.72 4.86; Ni -1.24 -3.61 5.79; Ni 1.63 -3.61 5.79; Al 0.20 3.57 -6.44; Al 0.20 3.62 6.65; Ni -1.23 1.76 -7.32; Ni 1.63 1.76 -7.32; Ni -4.09 -0.95 -6.48; Ni -1.23 1.79 7.51; Al -2.66 3.57 -6.45; Ni -4.09 -3.66 -5.60; Ni -4.10 -0.91 6.66; Al 0.21 -2.74 -7.40; Ni 1.63 1.79 7.51; Ni -4.10 -3.61 5.79; Al 3.07 3.57 -6.45; Al -2.67 3.62 6.66; Al 0.20 -2.70 7.59; Al 3.06 3.62 6.66; Al 0.20 -0.04 -8.25; Al -2.66 -2.74 -7.40; Al 0.20 -0.02 8.45; Al 3.07 -2.73 -7.40; Al -2.67 -2.70 7.59; Ni -4.09 1.76 -7.32; Al 3.06 -2.70 7.59; Al -2.66 -0.04 -8.26; Ni -4.10 1.79 7.51; Al 3.06 -0.04 -8.26; Al -2.67 -0.02 8.45; Al 3.06 -0.02 8.45; Ni -1.23 4.50 -8.25; Ni -1.23 -1.81 -9.23; Al 0.20 2.69 -9.13; Ni 1.63 4.50 -8.25; Ni 1.63 -1.81 -9.24; Ni -1.23 4.53 8.46; Ni -1.23 -1.80 9.44; Al 0.20 2.71 9.33; Ni 1.63 -4.53 8.46; Ni 1.63 -1.80 9.44; Al -2.66 2.69 -9.13; Al 3.07 2.69 -9.13; Al -2.67 2.71 9.33; Ni -1.23 0.84 -10.02; Ni 1.63 0.84 -10.02; Al 3.06 2.71 9.33; Ni -4.09 4.50 -8.25; Ni -4.10 -1.82 -9.24; Ni -1.23 0.85 10.21; Ni 1.63 0.85 10.21; Ni -4.10 -4.53 8.46; Ni -4.10 -1.80 9.44; Al 0.20 -3.64 -10.06; Ni -4.10 0.84 -10.02; Al 0.20 -3.63 10.26; Al -2.66 -3.64 -10.06; Ni -4.10 0.85 10.21; Al 3.06 -3.65 -10.06; Al 0.20 -0.92 -11.12; Al -2.67 -3.63 10.26; Al 3.06 -3.63 10.26; Al 0.20 -0.92 11.32; Al -2.67 -0.92 -11.12; Al 3.06 -0.92 -11.12; Ni -1.23 3.65 -10.97; Al -2.67 -0.92 11.32; Ni 1.63 3.65 -10.97; Al 3.06 -0.92 11.32; Ni -1.23 3.65 11.17; Al 0.20 1.79 -11.70; Ni 1.63 3.65 11.17; Al 0.20 1.79 11.90; Al -2.67 1.79 -11.70; Ni -1.23 -2.78 -11.79; Al 3.06 1.79 -11.70; Ni 1.63 -2.78 -11.79; Ni -4.10 3.65 -10.97; Al -2.67 1.79 11.90; Ni -1.23 -2.78 11.99; Al 3.06 1.79 11.90; Ni 1.63 -2.78 11.99; Ni -4.10 3.65 11.17; Ni -4.10 -2.78 -11.79; Ni -4.10 -2.78 11.99; Ni -1.23 0.09 -12.97; Ni 1.63 0.09 -12.97; Ni -4.10 0.09 -12.97; Al 0.20 4.47 -12.97; Al -2.67 4.47 -12.97; Al 3.06 4.47 -12.97"}, "run_times": ["relaxations with the learned potential PET-MAD, which propose the guest's sites, 3 runs (128 to 168 atoms): 100 to 284 s each on 16 vCPUs (AMD EPYC).", "r²SCAN relaxation, 12 runs (128 to 168 atoms): 86 to 522 s each on 8 vCPUs (AMD EPYC).", "r²SCAN single point, with a search for lower electronic states, in the DFT code, 8 runs (128 to 168 atoms): 30 to 65 s each on one H200.", "PBEsol stresses of the perfect crystal, for its lattice, in the DFT code (2 atoms): 5 s on 16 vCPUs (AMD EPYC).", "PBEsol single point, with a search for lower electronic states, in the DFT code (128 atoms): 20 s on one H100.", "PBEsol single point, with a search for lower electronic states, in the DFT code, 2 runs (128 to 168 atoms): 56 to 351 s each on 16 vCPUs (AMD EPYC).", "RPBE stresses of the perfect crystal, for its lattice, in the DFT code (2 atoms): 7 s on 16 vCPUs (AMD EPYC).", "RPBE single point, with a search for lower electronic states, in the DFT code, 4 runs (128 to 168 atoms): 20 to 38 s each on one H200.", "RPBE single point, with a search for lower electronic states, in the DFT code, 2 runs (128 to 168 atoms): 88 to 366 s each on 16 vCPUs (AMD EPYC).", "PBEsol single point, with a search for lower electronic states, in the DFT code, 3 runs (168 atoms): 26 to 35 s each on one H200.", "r²SCAN relaxation, 5 runs (168 atoms): 24 to 52 s each on one H200.", "r²SCAN single point, with a search for lower electronic states, in the DFT code (168 atoms): 107 s on one H100."]}